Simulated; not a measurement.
{"formula": "GaAlBr4", "space_group": "Pnna", "property": "refractive index and optical absorption", "method": {"name": "r²SCAN+rVV10 by independent particles, moved to HSE06's gap, without excitons, local fields, phonons or spin–orbit coupling", "program": "dft", "known_error": "In our tests on 54 crystals with direct gaps over 1.2 eV, it missed the refractive index measured below the gap by 3% on average, while Abbe numbers were about a quarter too high, and absorption near the edge was often only half the measured."}, "notes": ["The onsets rest on HSE06's gap, which is too narrow in such halides, and leave out excitons, which lower a real edge and so take back part of that error. In our tests on five, that gap lay from 1.5 eV under the measured edge of absorption to 0.3 above it.", "Coordinates of k are in the reciprocal axes of the conventional cell.", "The remaining notes are on the crystal's structure and ground state.", "The gap of a halide in r²SCAN+rVV10 is typically 25 to 35% too narrow, by our tests."], "values": {"refractive_index_at_long_wavelengths": 1.97, "electronic_permittivity": 3.86, "refractive_index_at_589_nm": 2.03, "refractive_index_at_589_nm_by_polarisation": {"along a": 2.05, "along b": 2.02, "along c": 2.01}, "birefringence_at_long_wavelengths": 0.035, "birefringence_at_589_nm": 0.038, "abbe_number": 21, "onset_of_direct_absorption_at_1_per_μm_eV": 4.75, "onset_above_band_gap_eV": 0.11, "onset_of_direct_absorption_at_10_per_μm_eV": 4.76, "direct_absorption_at_589_nm_per_μm": 0, "efficiency_of_an_ideal_solar_cell_0.5_μm_thick_by_direct_absorption_percent": 0.0}, "structure": {"cell": {"a": 7.502, "b": 9.853, "c": 9.952}, "sites": [["Ga", "4d", 0.1395, 0.25, 0.25], ["Al", "4c", 0.25, 0, 0.6813], ["Br", "8e", 0.0034, 0.0443, 0.8138], ["Br", "8e", 0.1674, 0.6838, 0.9496]], "relaxed_in": "r²SCAN+rVV10", "starting_structure": "a guess, made by putting other elements into another crystal's structure, and relaxing or resizing it with learned potentials"}, "ground_state": {"method": "r²SCAN+rVV10", "program": "dft", "energy_above_hull_meV_per_atom": 5, "magnetic_order": "none"}, "notes_on_the_results": {"notes": ["Every transition is moved up by 0.50 eV, which makes the least direct gap 4.75 eV, as in HSE06. The band gap in HSE06 is 4.64 eV, and without phonons nothing is absorbed between the two.", "The transition across r²SCAN+rVV10's least direct gap, at a point near k = (0, 0.22, 0), is forbidden or nearly so: its Kane energy 2|p|²/m is under 0.01 eV. The first transition at that point whose mean Kane energy is 1 eV or more lies 0.05 eV higher. But absorption is strong just above that gap, so the transition across the least direct gap doesn't describe the edge.", "The polarisations' onsets lie close together: their spread, from where one reaches 1 per μm to where all do, is 0.03 eV.", "Up to 12 eV, the mean ε₂, smoothed by 0.1 eV, has peaks of 5.8 at 5.9 eV and 4.5 at 9.4 eV.", "The remaining notes are on the crystal's structure and ground state.", "The crystal's relaxation began in space group P2_1/c with 24 atoms in the primitive cell, and ended within 0.03 Å of the higher symmetry of space group Pnna.", "The crystal's strongest bonds, judged by their lengths, formed chains before its relaxation, and now form a three-dimensional network."]}, "run_times": {"this_property": ["HSE06 single point with band energies (24 atoms, 8 k-points, bands at 7 k-points): 36 s on 32 vCPUs (Intel Xeon).", "r²SCAN+rVV10 single point with independent-particle optics (24 atoms, 24 k-points, 12-point k-mesh for the optics, 216 bands, k·p interpolation between the k-points): 34 s on 16 vCPUs (AMD EPYC).", "r²SCAN+rVV10 single point with independent-particle optics (24 atoms, 24 k-points, 1 k-point for the optics, 62 empty bands): 52 s on 16 vCPUs (Intel Xeon).", "Together these used 42 vCPU-minutes."]}}